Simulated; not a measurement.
{"material": "amorphous Ga₀.₇Nb₀.₃O₁.₈ on monolayer MoS₂", "family": "amorphous insulators on monolayer channels", "design": {"channel": "MoS2", "host": "Ga", "guest": "Nb", "share": 0.3, "nitrogen": 0}, "what": "one periodic stack of amorphous Ga₀.₇Nb₀.₃O₁.₈ and monolayer MoS₂, with two interfaces", "formula": "Ga31Mo12Nb13H8O83S24", "method": "A stack is periodic, with one perfect trigonal prismatic sheet of 12 formula units between the two faces of a film of the insulator. The film was melted and quenched alone by the learned potential PET-MAD, with every mass set to 25 u, and four hydrogens on each face, which extra anions balance (two H₂O in an oxide). Restraints kept it within 21 Å, the anions apart, and each hydrogen on an anion near its face. That potential, with D3's dispersion, laid the sheet on the film and set the stack's height. Then r²SCAN+rVV10 relaxed its atoms for up to about eight steps at Γ, and r²SCAN at one other k-point lined up the sheet and the film's middle by the potentials at their atoms. The insulator's edges are medians over 6 cells of the glass alone, which PET-MAD quenched and r²SCAN relaxed. They are from PBE0 with 1/ε∞ of exact exchange, in one snapshot of PET-MAD's zero-point and 300 K vibrations. The sheet is cut from the 2H crystal, as r²SCAN+rVV10 relaxes that. Its edges are the free sheet's in HSE06, each moved as spin–orbit coupling moves r²SCAN's. The code is our DFT code, but for the crystal, the spin–orbit shifts and the glass's ε∞, which are VASP's.", "check_against_measurements": {"summary": "This method failed its check, against 20 barriers for holes by photoemission on MoS₂ and WS₂ of one or more layers. A change of insulator was 1.31 eV off (root mean square), where 0.5 was allowed and predicting no change gives 1.28. The values were 1.0 eV off, and the worst, one each of TiO₂ and ZnO, 2.5 eV. Three changes of channel on silica were 0.95 eV off, against 0.57. Six conduction edges by internal photoemission were from 0.4 eV too low to 1.4 eV too high. These figures are from before hydrogen was tethered to the anions in the melt. The channel's gap, which the barrier for electrons subtracts, is unchecked, as are the density, the permittivity and the bonds.", "properties": {}}, "caveats": ["The barriers rest on the dipoles of the film's faces, which the potential and the assumed amount of hydrogen set, and the standard errors leave that out. The potential feels no long-range field, and nothing keeps a film unpolarised. So a stack's barriers are for the film's middle, between faces whose own can differ by 2 eV. An insulator that is grown on a sheet may meet it quite differently, and its screening of the sheet's gap isn't included.", "A stack has a gap if r²SCAN gives it over 0.3 eV at its one k-point. The others are averaged in, and the mean is unsound if they are the majority.", "By our own rule, a cell is partly crystallised if its cations' strongest Bragg peak is over half a perfect crystal's. Glassy ones have 0.15 to 0.4 of it, and some lie between.", "The hybrid's gaps of these glasses can miss those of real films by about 2 eV either way. Silica's is 9.9 eV against a measured 8.9 (Afanas'ev and Stesmans, 2000).", "The quick quench leaves defects in some films, such as molecules of water, or silicon with under four anions."], "this_stack": {"electron_barrier_ev": 1.736, "hole_barrier_ev": 2.078, "r2scan_gap_at_one_k_point_ev": 2.125}, "mean_of_all_stacks": {"electron_barrier_ev": 1.098, "hole_barrier_ev": 2.716, "percent_with_a_gap": 100.0}, "partly_crystallised": false, "strongest_bragg_peak_of_the_cations": 0.232, "closest_pair_across_without_hydrogen": {"atoms": "S–O", "angstrom": 3.03}, "hydrogens_on_no_anion": 0, "oxygens_with_two_or_more_hydrogens": 0, "quench_ps": 15.6, "structure_from_learned_potential": {"lattice_angstrom": [[11.0, 0.0, 0.0], [-5.5, 9.526, 0.0], [0.0, 0.0, 26.457]], "sites_fractional": [["Mo", 0.1828, 0.6623, 0.0526], ["S", 0.849, 0.327, 0.9937], ["S", 0.849, 0.3282, 0.1111], ["Mo", 0.3495, 0.9954, 0.0524], ["S", 0.0166, 0.6613, 0.9934], ["S", 0.0157, 0.6625, 0.1108], ["Mo", 0.1829, 0.1616, 0.0525], ["S", 0.8494, 0.8286, 0.9933], ["S", 0.8527, 0.8283, 0.1104], ["Mo", 0.35, 0.4946, 0.053], ["S", 0.0165, 0.1619, 0.9939], ["S", 0.0166, 0.1617, 0.1116], ["Mo", 0.515, 0.8275, 0.0531], ["S", 0.1816, 0.4936, 0.995], ["S", 0.1823, 0.4952, 0.1115], ["Mo", 0.5159, 0.3275, 0.0527], ["S", 0.184, 0.9965, 0.9933], ["S", 0.1824, 0.9949, 0.111], ["Mo", 0.6835, 0.6618, 0.0526], ["S", 0.3499, 0.3287, 0.9941], ["S", 0.3494, 0.3277, 0.1115], ["Mo", 0.8509, 0.995, 0.0527], ["S", 0.5165, 0.662, 0.9944], ["S", 0.5169, 0.6621, 0.1119], ["Mo", 0.682, 0.1621, 0.0527], ["S", 0.3499, 0.8286, 0.9938], ["S", 0.3488, 0.8292, 0.1116], ["Mo", 0.8491, 0.4942, 0.0522], ["S", 0.516, 0.1617, 0.9938], ["S", 0.5154, 0.1615, 0.1115], ["Mo", 0.0174, 0.8289, 0.0515], ["S", 0.6819, 0.4944, 0.9937], ["S", 0.6827, 0.4947, 0.1114], ["Mo", 0.015, 0.3269, 0.0529], ["S", 0.6825, 0.9943, 0.9952], ["S", 0.6825, 0.9951, 0.1113], ["Nb", 0.9295, 0.7919, 0.7906], ["O", 0.152, 0.0278, 0.5182], ["O", 0.3425, 0.0921, 0.6034], ["O", 0.766, 0.8438, 0.2095], ["Nb", 0.2642, 0.7022, 0.5339], ["Ga", 0.5245, 0.9747, 0.7488], ["O", 0.1839, 0.104, 0.6795], ["O", 0.2968, 0.3955, 0.4768], ["Ga", 0.92, 0.0819, 0.4567], ["O", 0.1216, 0.7807, 0.802], ["Ga", 0.7491, 0.1639, 0.8419], ["Ga", 0.6228, 0.0783, 0.399], ["Nb", 0.2953, 0.8758, 0.3672], ["O", 0.7721, 0.8132, 0.7708], ["Ga", 0.1614, 0.5437, 0.4087], ["Ga", 0.295, 0.933, 0.8064], ["O", 0.4319, 0.8837, 0.812], ["Nb", 0.6825, 0.9385, 0.6592], ["Ga", 0.2918, 0.2251, 0.4964], ["O", 0.468, 0.3115, 0.276], ["O", 0.1865, 0.9177, 0.4141], ["Ga", 0.4827, 0.2802, 0.5952], ["O", 0.7691, 0.1195, 0.2346], ["Ga", 0.7575, 0.2398, 0.7166], ["O", 0.5077, 0.447, 0.3694], ["O", 0.6341, 0.742, 0.6563], ["O", 0.6773, 0.4201, 0.4418], ["O", 0.9485, 0.2791, 0.7172], ["O", 0.4676, 0.4477, 0.6073], ["Nb", 0.1584, 0.036, 0.5928], ["O", 0.0858, 0.8554, 0.6158], ["Ga", 0.4147, 0.4279, 0.3066], ["Nb", 0.7597, 0.7719, 0.4942], ["O", 0.7736, 0.0395, 0.414], ["Nb", 0.5955, 0.6892, 0.7439], ["O", 0.0466, 0.9819, 0.8106], ["O", 0.6521, 0.2976, 0.5756], ["O", 0.2474, 0.0287, 0.3309], ["O", 0.5363, 0.83, 0.2409], ["Ga", 0.6655, 0.43, 0.2643], ["Ga", 0.3428, 0.4003, 0.4078], ["O", 0.943, 0.2543, 0.8396], ["O", 0.1921, 0.8033, 0.5058], ["Ga", 0.7938, 0.4599, 0.8036], ["O", 0.1757, 0.6853, 0.3664], ["O", 0.8484, 0.4114, 0.5188], ["O", 0.3482, 0.5814, 0.4016], ["O", 0.4457, 0.5779, 0.2721], ["O", 0.3034, 0.072, 0.8458], ["O", 0.3106, 0.7791, 0.5978], ["O", 0.568, 0.1515, 0.2598], ["O", 0.2487, 0.3415, 0.3411], ["O", 0.6231, 0.0681, 0.6853], ["Ga", 0.5734, 0.989, 0.2693], ["O", 0.4306, 0.7585, 0.5002], ["O", 0.8038, 0.3693, 0.6653], ["O", 0.7322, 0.3269, 0.8567], ["O", 0.6414, 0.1513, 0.4642], ["O", 0.1021, 0.208, 0.7589], ["O", 0.2149, 0.4982, 0.7879], ["O", 0.9417, 0.7147, 0.7309], ["Ga", 0.1498, 0.0646, 0.3826], ["O", 0.0004, 0.9877, 0.429], ["O", 0.0292, 0.5825, 0.593], ["Ga", 0.4311, 0.1355, 0.3049], ["O", 0.9893, 0.2195, 0.505], ["O", 0.5379, 0.8253, 0.722], ["O", 0.3519, 0.62, 0.8931], ["O", 0.0076, 0.083, 0.612], ["Ga", 0.6399, 0.6122, 0.6135], ["O", 0.6931, 0.1207, 0.7766], ["O", 0.4971, 0.6084, 0.8012], ["Nb", 0.632, 0.7331, 0.2629], ["O", 0.6085, 0.544, 0.7179], ["O", 0.7927, 0.3956, 0.2289], ["Ga", 0.0754, 0.656, 0.7478], ["O", 0.8535, 0.0193, 0.6898], ["Nb", 0.2257, 0.1704, 0.8136], ["O", 0.2265, 0.5046, 0.5607], ["Ga", 0.0627, 0.2861, 0.3405], ["O", 0.9173, 0.2807, 0.595], ["O", 0.0447, 0.3575, 0.3996], ["O", 0.1815, 0.6862, 0.6951], ["O", 0.3707, 0.0051, 0.7402], ["O", 0.4685, 0.2679, 0.5179], ["O", 0.356, 0.2432, 0.7638], ["O", 0.3929, 0.9246, 0.306], ["O", 0.1384, 0.5504, 0.477], ["O", 0.9751, 0.3425, 0.2922], ["O", 0.7358, 0.3896, 0.3232], ["O", 0.5088, 0.2745, 0.6677], ["Ga", 0.3387, 0.5178, 0.8393], ["O", 0.2837, 0.2064, 0.4234], ["Ga", 0.3644, 0.1515, 0.7062], ["Ga", 0.8099, 0.9955, 0.3501], ["O", 0.6981, 0.6028, 0.2557], ["O", 0.701, 0.0825, 0.3296], ["Nb", 0.0409, 0.3445, 0.7815], ["O", 0.7161, 0.9962, 0.5941], ["O", 0.2358, 0.2467, 0.5639], ["O", 0.6595, 0.6729, 0.5481], ["O", 0.7094, 0.8221, 0.3246], ["O", 0.6356, 0.0127, 0.878], ["O", 0.178, 0.3492, 0.6576], ["O", 0.9997, 0.0971, 0.3383], ["Nb", 0.6612, 0.3072, 0.4969], ["O", 0.8308, 0.6281, 0.8303], ["Ga", 0.1476, 0.7321, 0.6342], ["Ga", 0.8954, 0.1161, 0.566], ["Ga", 0.4762, 0.7404, 0.4352], ["O", 0.6423, 0.7425, 0.4394], ["O", 0.5193, 0.164, 0.3718], ["Nb", 0.0571, 0.1773, 0.6837], ["Ga", 0.1414, 0.397, 0.503], ["O", 0.6935, 0.3587, 0.7499], ["O", 0.2585, 0.3242, 0.8523], ["Ga", 0.6163, 0.363, 0.378], ["Ga", 0.7719, 0.2565, 0.281], ["Ga", 0.6766, 0.4357, 0.6869], ["O", 0.9054, 0.7382, 0.4836], ["Nb", 0.8606, 0.4124, 0.5943], ["O", 0.8381, 0.9613, 0.5143], ["O", 0.4604, 0.8906, 0.4035], ["Ga", 0.0897, 0.8745, 0.4749], ["O", 0.755, 0.5463, 0.629], ["Ga", 0.2863, 0.4079, 0.5992], ["O", 0.9676, 0.4835, 0.7807], ["H", 0.8447, 0.0995, 0.2373], ["H", 0.7405, 0.9057, 0.1929], ["H", 0.7656, 0.3502, 0.1963], ["H", 0.0135, 0.4428, 0.294], ["H", 0.7658, 0.3667, 0.8898], ["H", 0.6567, 0.0064, 0.913], ["H", 0.281, 0.563, 0.9174], ["H", 0.4931, 0.9124, 0.8423]]}, "structure_after_r2scan": {"lattice_angstrom": [[11.0, 0.0, 0.0], [-5.5, 9.526, 0.0], [0.0, 0.0, 26.457]], "sites_fractional": [["Mo", 0.2038, 0.6305, 0.0528], ["S", 0.8702, 0.2966, 0.9933], ["S", 0.8701, 0.2969, 0.1116], ["Mo", 0.3706, 0.9636, 0.0528], ["S", 0.0375, 0.6301, 0.9934], ["S", 0.0368, 0.6302, 0.1116], ["Mo", 0.2038, 0.1304, 0.0527], ["S", 0.8705, 0.7968, 0.9933], ["S", 0.8714, 0.7965, 0.1116], ["Mo", 0.371, 0.4637, 0.0529], ["S", 0.0372, 0.1299, 0.9937], ["S", 0.0369, 0.1297, 0.1119], ["Mo", 0.5362, 0.7961, 0.0529], ["S", 0.2032, 0.4627, 0.9943], ["S", 0.2035, 0.4633, 0.1118], ["Mo", 0.5367, 0.2967, 0.0526], ["S", 0.2043, 0.964, 0.9936], ["S", 0.2034, 0.9632, 0.1116], ["Mo", 0.704, 0.6309, 0.0526], ["S", 0.3703, 0.2971, 0.9936], ["S", 0.3707, 0.2968, 0.1119], ["Mo", 0.871, 0.9629, 0.0527], ["S", 0.537, 0.6303, 0.9938], ["S", 0.5375, 0.6304, 0.1121], ["Mo", 0.7034, 0.1308, 0.0525], ["S", 0.3704, 0.7973, 0.9938], ["S", 0.3701, 0.7968, 0.112], ["Mo", 0.8707, 0.4636, 0.0524], ["S", 0.5366, 0.1303, 0.9935], ["S", 0.5373, 0.1305, 0.1119], ["Mo", 0.037, 0.7966, 0.0523], ["S", 0.7036, 0.4636, 0.9935], ["S", 0.7037, 0.4638, 0.1114], ["Mo", 0.0364, 0.2961, 0.0528], ["S", 0.7036, 0.9628, 0.9941], ["S", 0.7037, 0.9643, 0.1111], ["Nb", 0.9355, 0.7861, 0.7826], ["O", 0.1518, 0.0387, 0.5195], ["O", 0.3456, 0.1031, 0.6054], ["O", 0.75, 0.8302, 0.2098], ["Nb", 0.2682, 0.7101, 0.5414], ["Ga", 0.5136, 0.9828, 0.7466], ["O", 0.1817, 0.1211, 0.6747], ["O", 0.2846, 0.395, 0.4787], ["Ga", 0.9294, 0.1366, 0.4479], ["O", 0.1206, 0.7762, 0.8033], ["Ga", 0.7355, 0.1636, 0.8418], ["Ga", 0.6079, 0.0834, 0.3998], ["Nb", 0.2831, 0.8723, 0.3682], ["O", 0.7821, 0.8226, 0.7653], ["Ga", 0.146, 0.539, 0.4123], ["Ga", 0.2822, 0.9451, 0.8049], ["O", 0.4192, 0.8927, 0.8099], ["Nb", 0.6687, 0.9518, 0.6551], ["Ga", 0.2954, 0.2353, 0.5005], ["O", 0.4488, 0.3145, 0.2792], ["O", 0.1847, 0.926, 0.4199], ["Ga", 0.4894, 0.2927, 0.5962], ["O", 0.7578, 0.1295, 0.2371], ["Ga", 0.7553, 0.2493, 0.7186], ["O", 0.4994, 0.4587, 0.3708], ["O", 0.6347, 0.7567, 0.6554], ["O", 0.6743, 0.4268, 0.4429], ["O", 0.9463, 0.2848, 0.7211], ["O", 0.4771, 0.4666, 0.6059], ["Nb", 0.1597, 0.0449, 0.596], ["O", 0.0906, 0.8649, 0.6189], ["Ga", 0.3975, 0.4332, 0.3093], ["Nb", 0.7618, 0.799, 0.4908], ["O", 0.7648, 0.0552, 0.4113], ["Nb", 0.6049, 0.7082, 0.7383], ["O", 0.0696, 0.9866, 0.7926], ["O", 0.656, 0.3, 0.5774], ["O", 0.2403, 0.0291, 0.3341], ["O", 0.5262, 0.838, 0.2373], ["Ga", 0.6451, 0.4299, 0.2661], ["Ga", 0.3371, 0.4058, 0.4107], ["O", 0.928, 0.2419, 0.8385], ["O", 0.1893, 0.8086, 0.5162], ["Ga", 0.79, 0.4624, 0.8043], ["O", 0.159, 0.6819, 0.3707], ["O", 0.8511, 0.4239, 0.5208], ["O", 0.3348, 0.5824, 0.4046], ["O", 0.4213, 0.5808, 0.2746], ["O", 0.3, 0.0911, 0.8438], ["O", 0.3169, 0.789, 0.6048], ["O", 0.5421, 0.1495, 0.2587], ["O", 0.2324, 0.3335, 0.3464], ["O", 0.6157, 0.083, 0.6837], ["Ga", 0.559, 0.9939, 0.2681], ["O", 0.4293, 0.7664, 0.5041], ["O", 0.8075, 0.38, 0.6668], ["O", 0.7199, 0.3256, 0.8564], ["O", 0.6338, 0.1581, 0.4658], ["O", 0.0945, 0.2076, 0.7533], ["O", 0.2015, 0.5344, 0.7837], ["O", 0.9398, 0.6992, 0.7272], ["Ga", 0.1785, 0.0832, 0.391], ["O", 0.012, 0.0602, 0.4108], ["O", 0.0367, 0.5909, 0.597], ["Ga", 0.4181, 0.1407, 0.3063], ["O", 0.9841, 0.2421, 0.506], ["O", 0.537, 0.8401, 0.7195], ["O", 0.354, 0.6248, 0.8905], ["O", 0.0028, 0.0906, 0.6094], ["Ga", 0.6496, 0.6301, 0.6126], ["O", 0.6808, 0.125, 0.7763], ["O", 0.4942, 0.6268, 0.7943], ["Nb", 0.6106, 0.7348, 0.2639], ["O", 0.611, 0.5573, 0.7145], ["O", 0.7679, 0.3929, 0.2295], ["Ga", 0.1083, 0.6388, 0.759], ["O", 0.8411, 0.0363, 0.6841], ["Nb", 0.2201, 0.1798, 0.8063], ["O", 0.2329, 0.5164, 0.5644], ["Ga", 0.046, 0.2859, 0.3394], ["O", 0.9187, 0.2859, 0.5984], ["O", 0.03, 0.3472, 0.4034], ["O", 0.192, 0.6992, 0.7003], ["O", 0.3605, 0.0155, 0.7385], ["O", 0.4754, 0.2868, 0.5216], ["O", 0.3556, 0.2583, 0.7596], ["O", 0.3779, 0.9125, 0.3084], ["O", 0.1393, 0.5631, 0.4805], ["O", 0.9617, 0.3696, 0.2994], ["O", 0.7171, 0.3906, 0.3246], ["O", 0.5116, 0.2911, 0.6676], ["Ga", 0.3346, 0.5467, 0.8302], ["O", 0.3158, 0.2242, 0.4289], ["Ga", 0.3606, 0.1616, 0.7019], ["Ga", 0.793, 0.0069, 0.3462], ["O", 0.6744, 0.6018, 0.2611], ["O", 0.6737, 0.087, 0.3295], ["Nb", 0.0442, 0.3409, 0.7859], ["O", 0.7083, 0.0045, 0.5891], ["O", 0.2409, 0.2572, 0.5678], ["O", 0.6839, 0.7086, 0.5494], ["O", 0.6819, 0.8283, 0.325], ["O", 0.6216, 0.0144, 0.8791], ["O", 0.1759, 0.3661, 0.6581], ["O", 0.9496, 0.1158, 0.3116], ["Nb", 0.6625, 0.3167, 0.4985], ["O", 0.829, 0.6336, 0.827], ["Ga", 0.1468, 0.7383, 0.6405], ["Ga", 0.8893, 0.1236, 0.5627], ["Ga", 0.4624, 0.7439, 0.4376], ["O", 0.6308, 0.7511, 0.4395], ["O", 0.5045, 0.1686, 0.3734], ["Nb", 0.0461, 0.1906, 0.6789], ["Ga", 0.1423, 0.4117, 0.5077], ["O", 0.6885, 0.3667, 0.7498], ["O", 0.2158, 0.342, 0.8339], ["Ga", 0.6011, 0.3674, 0.3804], ["Ga", 0.7607, 0.2636, 0.2843], ["Ga", 0.6835, 0.4503, 0.6871], ["O", 0.9087, 0.7701, 0.4747], ["Nb", 0.8641, 0.4209, 0.5962], ["O", 0.8443, 0.9896, 0.5057], ["O", 0.446, 0.8934, 0.4068], ["Ga", 0.0973, 0.8766, 0.4816], ["O", 0.7584, 0.5553, 0.6272], ["Ga", 0.294, 0.4197, 0.6025], ["O", 0.9568, 0.4706, 0.7852], ["H", 0.8325, 0.1104, 0.2457], ["H", 0.7394, 0.905, 0.1954], ["H", 0.7326, 0.3368, 0.1993], ["H", 0.9907, 0.4672, 0.3051], ["H", 0.7291, 0.357, 0.891], ["H", 0.6577, 0.9882, 0.9079], ["H", 0.2802, 0.5633, 0.9133], ["H", 0.4797, 0.9172, 0.8402]]}, "definitions": "The barrier for holes is the channel's valence edge less the insulator's, and that for electrons is the insulator's conduction edge less the channel's. By our own rule, the glass's valence edge passes over one filled level for every 20 anions, which in oxides usually puts it 0.2 to 0.7 eV under the highest, and with nitrogen can put it further. Its conduction edge passes over up to as many empty levels that are spread over fewer than ten atoms.", "run_times": ["r²SCAN and HSE06 on the channel in our DFT code, 2 runs (3 to 12 atoms): 8 to 30 s each on 16 vCPUs (AMD EPYC, Intel Xeon).", "melt, quench and vibrations of the glass with PET-MAD, 6 runs (112 atoms): 2,828 to 3,188 s each on 4 vCPUs (AMD EPYC).", "r²SCAN relaxation of the glass in our DFT code, 6 runs (112 atoms): 239 to 652 s each on 16 vCPUs (AMD EPYC).", "levels of the glass in our DFT code, once with HSE06 and twice with dielectric-dependent PBE0, 6 runs (112 atoms): 345 to 724 s each on 16 vCPUs (AMD EPYC, Intel Xeon).", "melt and quench of the film with PET-MAD, 16 runs (135 atoms): 1,476 to 3,249 s each on 4 vCPUs (AMD EPYC, Intel Xeon).", "relaxation of the sheet on the film with PET-MAD and D3, 16 runs (171 atoms): 397 to 659 s each on 4 vCPUs (AMD EPYC, Intel Xeon).", "r²SCAN+rVV10 relaxation of the stack in our DFT code, 16 runs (171 atoms): 58 to 159 s each on 16 vCPUs (AMD EPYC, Intel Xeon)."]}